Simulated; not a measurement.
{"material": "amorphous SiO₂/largely crystalline HfO₂ with an oxide layer of 75% Sc and 25% Ba", "family": "dipole layers between amorphous silica and largely crystalline hafnia", "design": {"dopant": "Ba", "codopant": "Sc", "share": 75}, "added_cations_1e14_per_cm2": {"Ba": 1.81, "Sc": 5.44}, "method": "Learned potentials made this structure. NEP89 quenched the two films, and PET-MAD relaxed them, and then, with every mass set to 25 u, melted the middle of the stack at 5000 K, held it at 3200 K for 4.5 ps, cooled it to 1400 K in 9 ps and then to 100 K, and relaxed it. r²SCAN at 500 eV (PAW, Γ point, dipole correction) then relaxed it for up to 12 steps, towards 0.12 eV/Å. Atoms tagged 0 stayed where the potentials put them, and those tagged 2 moved as one body. The undoped stacks' and crystalline oxides' values were calculated beforehand in the DFT code, with the same PAW files. A threshold shift is the vacuum step of a blank, which is the same stack with a layer of HfO₂, less this stack's.", "check_against_measurements": "This method missed its check: for six elements, differences between mean shifts were 0.32 V off, where 0.25 was allowed and predicting no change gives 0.44. That supports a large change's direction, and not its size. The other quantities are unchecked. No measured shift was compared for Ba. Measured with Sc alone, in other stacks: −0.05 V for a whole film of its oxide, with fixed charge taken out (Adachi et al., ECS Transactions 11(4), 157, 2007).", "limits": "There is no silicon channel, gate metal or fixed charge, and the layer was put at the interface by hand. The potentials have no explicit long-range electrostatics. PET-MAD's energies favour large dipoles more than r²SCAN's do, so it probably exaggerates differences between layers. The slab's free faces can set its gap. The melt's height is fixed by an assumed volume for each oxide, which the added thickness mostly repeats.", "note": "This is one small glass. Its step scatters from glass to glass by 0.6 to 1.2 V, depending on the layer, so only the mean of many is a prediction. A state's shares are as the DFT code divides it among the atoms, and another division would give other shares.", "zero_of_the_shifts": "The blank only adds HfO₂ to HfO₂, which should shift nothing, yet its vacuum step lies 0.26 ± 0.05 V from that of the stack with no layer, for an unknown cause. So the zero of these shifts is unsure by about that much, and those from the blank were mostly more negative than the measured ones.", "threshold_shift_of_all_cells_V": {"mean": -0.555, "standard_error": 0.081, "cells": 128, "mean_from_the_stack_with_no_layer": -0.291}, "r2SCAN": {"vacuum_step_hafnia_less_silica_eV": -1.298, "slab_gap_eV": 3.66, "highest_filled_state_shares": {"O": 0.94, "Si": 0.05, "Hf": 0.0, "Ba": 0.0, "Sc": 0.0}, "lowest_empty_state_shares": {"O": 0.34, "Si": 0.0, "Hf": 0.35, "Ba": 0.0, "Sc": 0.3}, "threshold_shift_V": -0.329, "largest_force_left_eV_per_angstrom": 0.157, "dopants": {"Ba": {"effective_coordination_number": 5.52, "oxygen_bond_angstrom": 2.724, "share_of_its_oxygens_on_Si": 0.64, "share_of_its_oxygens_on_Hf": 0.29}, "Sc": {"effective_coordination_number": 4.49, "oxygen_bond_angstrom": 2.045, "share_of_its_oxygens_on_Si": 0.44, "share_of_its_oxygens_on_Hf": 0.39}}, "Si_O_Si_bridges": 43, "oxygens_on_one_Si": 10, "O_O_bonds": 0}, "structure_from_the_learned_potentials": {"cell_angstrom": [10.5, 10.5, 29.0], "elements": "O O O Si O Si Si Si O O O O O O Si O Si Si O O O O O O Si O Si O O Si Si Si O Si O O O Si Si O O O O O O O O Si O O O Si O Si O O O O O O Si O Si O Si O Si O Si O Si O O O O O O O Hf O O O O O O Hf Hf Hf O Hf O Hf O O Hf O O O O O O O O O O Hf O O Hf O O O O Hf O Hf Hf O O O O Hf O Hf O O Hf O O O Hf Hf O O Hf Hf Hf Hf O Hf Hf O O Hf O Ba O O Sc Sc O Sc O Sc Ba O O O O Sc O Sc O", "tags": "1010001111111110011110001100010101011111001110111010111000000010011100001121121121221222111112221212112112221122111122222121122111112122222122211111111111111111111", "positions_angstrom": [[4.931, 7.528, 11.56], [4.009, 0.845, 5.85], [0.946, 0.994, 11.924], [4.506, 9.771, 5.965], [3.148, 3.468, 6.317], [2.521, 4.906, 6.913], [3.393, 4.893, 9.823], [9.145, 2.966, 9.341], [5.426, 0.18, 12.682], [7.315, 8.757, 12.22], [9.37, 2.475, 12.573], [6.229, 8.307, 14.673], [2.086, 5.618, 10.438], [9.0, 6.843, 13.39], [2.762, 1.339, 14.962], [4.399, 2.02, 8.21], [7.486, 9.611, 6.156], [4.059, 1.947, 9.84], [4.022, 1.057, 15.966], [3.195, 0.77, 10.601], [7.68, 0.633, 11.252], [7.993, 0.663, 6.015], [10.472, 0.589, 6.399], [8.596, 8.468, 5.742], [6.236, 1.206, 11.81], [7.302, 6.442, 10.926], [9.773, 7.464, 6.298], [3.448, 8.718, 5.253], [9.188, 4.302, 8.427], [2.472, 0.492, 12.064], [3.411, 1.947, 6.912], [8.524, 6.1, 11.992], [0.634, 7.739, 5.408], [0.337, 2.502, 11.79], [2.069, 1.305, 7.57], [2.493, 9.406, 12.455], [1.529, 6.899, 12.502], [7.571, 9.563, 10.852], [0.918, 6.567, 11.039], [7.958, 3.247, 10.408], [2.666, 6.396, 6.205], [0.243, 10.16, 8.795], [8.828, 8.942, 10.033], [3.267, 3.325, 10.223], [1.216, 3.651, 12.397], [9.349, 5.873, 6.225], [6.176, 9.655, 9.952], [2.096, 8.136, 13.413], [0.77, 7.932, 10.18], [8.902, 1.745, 8.293], [5.472, 1.939, 10.586], [9.834, 4.478, 6.938], [4.862, 5.321, 10.362], [8.043, 3.221, 12.015], [10.486, 2.709, 10.193], [1.863, 9.152, 7.094], [10.144, 7.732, 7.874], [6.03, 9.548, 5.383], [9.42, 3.087, 6.133], [0.948, 4.583, 7.087], [9.185, 1.55, 6.693], [3.348, 5.159, 8.271], [5.732, 6.734, 10.444], [7.209, 9.273, 7.719], [2.166, 7.961, 5.979], [6.758, 2.495, 12.725], [10.206, 8.686, 9.215], [8.035, 4.69, 12.644], [1.078, 0.036, 7.455], [4.611, 9.432, 7.562], [5.838, 8.989, 8.517], [5.655, 7.423, 8.905], [1.79, 5.69, 15.264], [0.57, 1.07, 20.067], [1.635, 4.543, 23.694], [3.077, 4.672, 19.608], [9.544, 7.912, 16.186], [4.074, 1.034, 23.744], [9.792, 1.212, 18.38], [5.707, 2.744, 18.019], [1.67, 2.796, 21.738], [8.491, 6.199, 18.093], [1.634, 1.043, 23.691], [6.887, 8.037, 23.695], [3.185, 9.687, 17.999], [5.512, 4.537, 22.221], [0.264, 4.54, 22.219], [8.18, 6.286, 23.319], [0.52, 4.525, 20.054], [7.069, 2.785, 19.578], [3.148, 1.28, 13.334], [1.908, 6.361, 19.616], [3.117, 6.782, 17.811], [4.077, 4.536, 23.745], [5.512, 1.035, 22.222], [9.325, 1.039, 23.747], [0.34, 9.732, 18.134], [1.672, 9.788, 21.737], [0.504, 7.994, 20.036], [9.328, 4.538, 23.744], [3.125, 2.944, 17.84], [4.243, 4.88, 16.187], [9.643, 2.791, 21.929], [8.269, 0.92, 19.647], [5.631, 6.382, 18.197], [8.178, 9.786, 23.32], [9.648, 9.791, 21.931], [4.395, 2.786, 21.931], [6.953, 9.887, 19.68], [2.306, 2.898, 15.047], [6.922, 6.288, 21.735], [9.646, 6.288, 21.925], [3.058, 8.082, 20.011], [4.565, 4.478, 18.148], [5.792, 8.076, 20.138], [9.659, 4.552, 18.367], [8.177, 2.788, 23.322], [4.397, 9.785, 21.929], [6.923, 9.782, 21.738], [6.886, 4.54, 23.691], [1.636, 8.037, 23.688], [4.31, 1.029, 17.954], [1.673, 6.285, 21.732], [9.794, 7.857, 18.224], [10.091, 4.608, 16.207], [4.397, 6.286, 21.928], [0.261, 1.041, 22.221], [3.024, 1.088, 19.59], [0.588, 2.858, 18.046], [5.771, 4.507, 19.989], [1.834, 9.809, 19.57], [1.955, 2.855, 19.599], [9.328, 8.036, 23.741], [8.242, 4.508, 19.888], [0.264, 8.037, 22.216], [5.515, 8.035, 22.222], [2.928, 6.285, 23.317], [2.927, 2.787, 23.32], [4.077, 8.035, 23.745], [7.1, 6.266, 19.58], [2.928, 9.784, 23.319], [6.92, 2.786, 21.739], [6.884, 1.036, 23.691], [4.459, 8.155, 18.575], [5.698, 9.846, 18.103], [8.178, 2.014, 15.138], [1.502, 0.44, 15.32], [0.557, 6.219, 18.111], [8.043, 8.542, 14.108], [5.206, 8.734, 13.095], [9.034, 10.199, 14.3], [1.6, 3.989, 16.403], [9.144, 0.474, 16.741], [10.439, 9.81, 15.603], [3.31, 4.362, 13.144], [5.754, 1.095, 20.095], [0.969, 8.259, 14.549], [8.217, 8.315, 19.379], [9.918, 5.935, 11.131], [10.377, 6.394, 15.087], [3.514, 7.696, 14.087], [3.429, 6.585, 15.836], [8.503, 2.85, 18.015]]}, "structure_after_r2SCAN": {"cell_angstrom": [10.5, 10.5, 29.0], "elements": "O O O Si O Si Si Si O O O O O O Si O Si Si O O O O O O Si O Si O O Si Si Si O Si O O O Si Si O O O O O O O O Si O O O Si O Si O O O O O O Si O Si O Si O Si O Si O Si O O O O O O O Hf O O O O O O Hf Hf Hf O Hf O Hf O O Hf O O O O O O O O O O Hf O O Hf O O O O Hf O Hf Hf O O O O Hf O Hf O O Hf O O O Hf Hf O O Hf Hf Hf Hf O Hf Hf O O Hf O Ba O O Sc Sc O Sc O Sc Ba O O O O Sc O Sc O", "tags": "1010001111111110011110001100010101011111001110111010111000000010011100001121121121221222111112221212112112221122111122222121122111112122222122211111111111111111111", "positions_angstrom": [[4.921, 7.461, 11.554], [4.009, 0.845, 5.85], [0.981, 1.24, 11.941], [4.506, 9.771, 5.965], [3.148, 3.468, 6.317], [2.521, 4.906, 6.913], [3.457, 4.955, 9.819], [9.162, 2.976, 9.345], [5.542, 0.35, 12.722], [7.245, 8.791, 12.213], [9.49, 2.713, 12.581], [5.981, 8.371, 14.676], [2.24, 5.788, 10.488], [9.033, 7.056, 13.288], [2.776, 1.75, 14.816], [4.399, 2.02, 8.21], [7.486, 9.611, 6.156], [4.117, 2.047, 9.822], [4.094, 1.585, 15.796], [3.223, 0.895, 10.521], [7.741, 0.653, 11.187], [7.993, 0.663, 6.015], [10.472, 0.589, 6.399], [8.596, 8.468, 5.742], [6.348, 1.312, 11.748], [7.363, 6.546, 10.85], [9.773, 7.464, 6.298], [3.448, 8.718, 5.253], [9.188, 4.302, 8.427], [2.491, 0.716, 11.967], [3.411, 1.947, 6.912], [8.565, 6.223, 11.944], [0.634, 7.739, 5.408], [0.414, 2.76, 11.755], [2.069, 1.305, 7.57], [2.458, 9.606, 12.138], [1.45, 7.094, 12.511], [7.579, 9.577, 10.848], [0.953, 6.624, 11.03], [8.012, 3.288, 10.446], [2.666, 6.396, 6.205], [0.243, 10.16, 8.795], [8.832, 8.924, 10.046], [3.319, 3.406, 10.236], [1.32, 3.935, 12.261], [9.349, 5.873, 6.225], [6.165, 9.652, 9.963], [2.044, 8.47, 13.204], [0.8, 7.955, 10.134], [8.902, 1.745, 8.293], [5.545, 2.006, 10.538], [9.834, 4.478, 6.938], [4.962, 5.312, 10.306], [8.13, 3.367, 12.063], [10.543, 2.814, 10.148], [1.863, 9.152, 7.094], [10.144, 7.732, 7.874], [6.03, 9.548, 5.383], [9.42, 3.087, 6.133], [0.948, 4.583, 7.087], [9.185, 1.55, 6.693], [3.348, 5.159, 8.271], [5.781, 6.742, 10.419], [7.209, 9.273, 7.719], [2.166, 7.961, 5.979], [6.847, 2.578, 12.693], [10.203, 8.691, 9.205], [7.993, 4.86, 12.617], [1.078, 0.036, 7.455], [4.611, 9.432, 7.562], [5.838, 8.989, 8.517], [5.655, 7.423, 8.905], [2.008, 6.235, 15.114], [0.484, 1.789, 19.735], [1.585, 5.276, 23.378], [3.035, 5.374, 19.313], [9.5, 8.499, 15.886], [4.024, 1.767, 23.428], [9.754, 1.922, 17.952], [5.726, 3.42, 17.751], [1.62, 3.529, 21.421], [8.488, 6.907, 17.788], [1.584, 1.776, 23.374], [6.837, 8.77, 23.378], [3.173, 10.438, 17.806], [5.462, 5.27, 21.904], [0.214, 5.273, 21.902], [8.13, 7.019, 23.002], [0.482, 5.248, 19.73], [7.098, 3.512, 19.273], [3.214, 1.46, 13.233], [1.898, 7.067, 19.302], [3.192, 7.421, 17.499], [4.027, 5.269, 23.428], [5.461, 1.768, 21.905], [9.275, 1.772, 23.43], [0.265, 10.431, 17.829], [1.622, 10.521, 21.42], [0.462, 8.722, 19.741], [9.278, 5.271, 23.428], [3.147, 3.603, 17.598], [4.473, 5.4, 15.909], [9.593, 3.524, 21.612], [8.227, 1.607, 19.253], [5.645, 7.09, 17.879], [8.128, 10.519, 23.004], [9.598, 10.524, 21.614], [4.345, 3.519, 21.615], [6.936, 10.584, 19.364], [2.408, 3.335, 14.829], [6.872, 7.022, 21.419], [9.596, 7.021, 21.609], [3.014, 8.774, 19.699], [4.584, 5.159, 17.9], [5.738, 8.811, 19.819], [9.664, 5.266, 18.037], [8.127, 3.521, 23.005], [4.347, 10.518, 21.612], [6.873, 10.515, 21.421], [6.836, 5.273, 23.375], [1.586, 8.77, 23.372], [4.29, 1.753, 17.859], [1.623, 7.018, 21.416], [9.776, 8.563, 17.924], [10.21, 5.294, 15.99], [4.347, 7.019, 21.612], [0.211, 1.774, 21.905], [2.96, 1.808, 19.411], [0.599, 3.532, 17.732], [5.746, 5.219, 19.688], [1.746, 10.525, 19.279], [1.898, 3.565, 19.316], [9.278, 8.769, 23.424], [8.212, 5.248, 19.587], [0.214, 8.77, 21.9], [5.465, 8.768, 21.905], [2.878, 7.018, 23.0], [2.877, 3.52, 23.003], [4.027, 8.768, 23.428], [7.096, 6.995, 19.263], [2.878, 10.517, 23.002], [6.87, 3.519, 21.422], [6.834, 1.77, 23.375], [4.415, 8.87, 18.274], [5.738, 10.558, 17.736], [6.817, 1.424, 15.172], [1.491, 0.917, 15.229], [0.566, 6.991, 17.802], [7.925, 8.571, 14.186], [5.207, 8.874, 12.909], [8.601, 10.349, 14.118], [1.671, 4.526, 16.117], [9.074, 1.171, 16.327], [10.249, 10.42, 15.183], [3.421, 4.822, 13.035], [5.677, 1.776, 19.756], [0.916, 8.822, 14.27], [8.174, 9.007, 19.079], [9.962, 5.969, 11.106], [10.58, 6.926, 14.876], [3.478, 8.111, 13.849], [3.828, 7.159, 15.587], [8.514, 3.581, 17.758]]}, "run_times": ["melt and quench of 2 cells with the learned potential PET-MAD, 64 runs (163 atoms): 2,089 to 5,390 s each on 4 vCPUs (AMD EPYC, Intel Xeon).", "r²SCAN relaxation, 128 runs (163 atoms): 116 to 1,160 s each on 16 vCPUs (AMD EPYC, Intel Xeon).", "HSE06 single point, 4 runs (163 atoms): 442 to 1,558 s each on 16 vCPUs (AMD EPYC, Intel Xeon)."]}